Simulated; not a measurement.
{"formula": "RbCuAuSe2", "space_group": "Cmme", "property": "relaxed structure and formation energy", "method": {"name": "r²SCAN+rVV10", "program": "dft", "known_error": "On compounds with a large volume per atom in our tests, it missed measured formation enthalpies by 0.06 eV per atom and volumes by 1.7% on average. Its competing phases and elements may have used any of our builds. Put on one zero, their energies agreed within 0.13 meV per atom in nine of ten, but about one magnetic run in fifty ended in another state."}, "notes": ["DFT took every step of the relaxation. No distortion of lower symmetry was looked for, except any that an order of spins or orbitals brings, so the crystal may be unstable against one.", "The values with spin–orbit coupling rest on a further run, with no atom moved. All the others leave it out.", "The hull is built from a list of measured and predicted phases of these elements, in the same method. Most of those were relaxed by a learned potential and then loosely by DFT, which in a few left the potential's cell as it was.", "In our tests the cohesive energies of 22 transition metals missed by 0.4 eV per atom on average, and a compound carries its elements' errors in proportion.", "The states at the Fermi level are averaged over about 0.1 eV.", "The formation energy is relative to bcc Rb, fcc Cu, fcc Au and trigonal Se.", "Our list of phases has no other structure of this formula, so none was compared."], "structure": {"cell": {"a": 5.961, "b": 12.187, "c": 7.008}, "sites": [["Rb", "4g", 0, 0.25, 0.2508], ["Cu", "4a", 0.25, 0, 0], ["Au", "4d", 0, 0, 0.5], ["Se", "8m", 0, 0.1029, 0.7981]], "relaxed_in": "r²SCAN+rVV10", "before_relaxation": {"source": "a calculated one from the Alexandria database", "space_group": "Cmme", "cell": {"a": 6.292, "b": 12.107, "c": 7.269}, "sites": [["Rb", "4g", 0, 0.25, 0.2371], ["Cu", "4a", 0.25, 0, 0], ["Au", "4d", 0, 0, 0.5], ["Se", "8m", 0, 0.0955, 0.7997]]}}, "values": {"formation_energy_eV_per_atom": -0.543, "energy_above_hull_meV_per_atom": 58, "cohesive_energy_eV_per_atom": 3.38, "band_gap_eV": 0.0, "states_at_fermi_level_per_eV_per_atom": 0.63, "unenhanced_sommerfeld_coefficient_mJ_per_K2_per_mol_of_atoms": 1.48, "density_g_per_cm3": 6.57, "volume_Å3_per_atom": 25.45, "magnetic_order": "none", "formation_energy_with_spin_orbit_eV_per_atom": -0.539, "band_gap_with_spin_orbit_eV": 0.0, "states_at_fermi_level_with_spin_orbit_per_eV_per_atom": 0.62, "dimensions_of_bonding": 3, "is_polar": false, "nearest_neighbours_Å": {"Cu–Se": 2.41, "Au–Se": 2.44, "Rb–Se": 3.49}, "neighbours": {"Rb": "10 Se (6 at 3.49 to 3.64 and 4 at 4.23 to 4.31 Å), 2 Au at 3.51 Å and 4 Cu at 3.82 Å", "Cu": "4 Se at 2.41 Å [CuSe₄ tetrahedron, angles 104 to 117°]", "Au": "2 Se at 2.44 Å (180° apart) and 2 Au at 2.98 Å", "Se": "2 Cu at 2.41 Å, 1 Au at 2.44 Å and 5 Rb (3 at 3.49 to 3.64 and 2 at 4.23 to 4.31 Å)"}, "shortest_distances_of_other_pairs_Å": {"Cu–Cu": 2.98, "Cu–Au": 3.81}, "lowest_mixture_of_other_formulas": [{"formula": "RbCu2Se2", "space_group": "I4/mmm", "share_of_atoms": 0.5, "formation_energy_eV_per_atom": -0.65, "structure_is_by_analogy": true}, {"formula": "RbAuSe2", "space_group": "P4/mbm", "share_of_atoms": 0.4, "formation_energy_eV_per_atom": -0.691, "structure_is_by_analogy": true}, {"formula": "Au", "share_of_atoms": 0.1}], "energy_above_that_mixture_meV_per_atom": 58}, "notes_on_the_results": {"notes": ["Through its 4 Se, Cu shares edges with 2 Cu. That count leaves out Rb and Au.", "No lower state came from starting with parallel or opposed spins."]}, "run_times": {"relaxation_and_ground_state": ["The learned potential PET-MAD, first guess at the structure, which DFT may not use (10 atoms): 10 s on 4 vCPUs (AMD EPYC).", "r²SCAN+rVV10 single point, 5 runs (10 atoms): from 21 s (144 k-points, light settings) to 34 s (160 k-points, light settings) on 4 vCPUs (Intel Xeon), summing to 2.5 min.", "r²SCAN+rVV10 single point, 22 runs: from 8 s (10 atoms, 144 k-points, spin-polarised, light settings) to 85 s (20 atoms, 96 k-points, spin-polarised, light settings) on 16 vCPUs (Intel Xeon), summing to 12 min.", "r²SCAN+rVV10 relaxation, 3 runs (10 atoms): from 11 s (72 k-points, 6 steps) to 37 s (160 k-points, spin-polarised, 6 steps) on 16 vCPUs (Intel Xeon), summing to 70 s.", "r²SCAN+rVV10 single point with band energies (10 atoms, 200 k-points, bands at 168 k-points): 30 s on 16 vCPUs (Intel Xeon).", "r²SCAN+rVV10 single point with density of states (10 atoms, 90 k-points, 720-point k-mesh for the density of states): 13 s on 16 vCPUs (Intel Xeon).", "r²SCAN+rVV10+SOC single point with density of states (10 atoms, 90 k-points, 720-point k-mesh for the density of states): 72 s on 16 vCPUs (Intel Xeon).", "Together these used 4.2 vCPU-hours."]}}